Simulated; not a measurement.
{"formula": "YSc2N3", "space_group": "P-3m1", "property": "point defect", "of": {"defect": "N vacancy", "site": ["N", "1b", 0, 0, 0.5]}, "method": {"name": "HSE06 supercell at one k-point, with the atoms held where r²SCAN left them after a search in PBEsol, and corrected for its size", "program": "VASP 6.6.1, with our DFT code for the band gap and the permittivities, our DFT code for the step to the valence-band top, and pydefect 0.10.1 for the correction", "known_error": "Seven anion vacancies' levels were 0.5 eV from measured ones on average. Any check of this hybrid's levels against measurement, here or in the notes, used r²SCAN's step from the supercell's highest filled level to the valence-band top. None was repeated with the hybrid's own step, which is used here. That step is calculated in our DFT code, and is taken to be the same in VASP."}, "caution": "Some of these results are doubtful; see the notes after them.", "values": {"host_band_gap_eV": 0.91, "stable_charges": null, "transition_levels": [{"charges": "+3/+2", "above_valence_band_eV": 0.1, "below_conduction_band_eV": 0.81}, {"charges": "+2/+1", "above_valence_band_eV": null, "below_conduction_band_eV": null}, {"charges": "+1/0", "above_valence_band_eV": null, "below_conduction_band_eV": null}]}, "structure": {"cell": {"a": 3.278, "c": 8.029}, "sites": [["Y", "1a", 0, 0, 0], ["Sc", "2d", "1/3", "2/3", 0.3404], ["N", "1b", 0, 0, 0.5], ["N", "2d", "1/3", "2/3", 0.8198]], "relaxed_in": "r²SCAN", "starting_structure": "a calculated one from the Open Quantum Materials Database"}, "ground_state": {"method": "r²SCAN", "program": "our DFT code", "energy_above_hull_meV_per_atom": 54, "magnetic_order": "none"}, "notes_on_the_results": {"notes": ["Charges from +3 to +1 were calculated, in a supercell of 54 atoms whose images lie 9.8 Å apart. There, at one mean-value k-point, away from Γ, VASP relaxed six defect structures with PBEsol, and then, with r²SCAN, the best at each charge that the defect held. A relaxation stops, often at its first step in the second functional, once it is predicted to gain under 4 meV more in the first or 8 meV in the second, and that gain is counted. One that runs out of steps may have up to 50 meV left. The size correction (after Kumagai and Oba) uses a static permittivity of 59. Of two sites it is on the one that is lowest at a charge of +3, by 0.11 eV in PBEsol. Its other charges were started only there, and on another site its levels may differ.", "VASP then ran HSE06 on three of the defect's structures and on the perfect cell, with the atoms held. Those are the states that were stable in r²SCAN or might become so, and the hybrid hasn't tested any other charge. The valence-band top is the perfect cell's highest level, moved by HSE06's own step from its k-point to the true top, and the gap of 0.9 eV is HSE06's by our DFT code. The step from the perfect cell's highest filled level to the valence-band top is 0.50 eV, by two HSE06 runs in our DFT code on r²SCAN's structures: the perfect supercell at its one k-point, and the crystal's own cell on a k-mesh. Having only one k-point shifts that level, usually downwards through the exact exchange, and counting the step from it cancels that error.", "As the Fermi level rises through the gap, the defect's charge seems to go from +3 to +2, then +1, then 0. (+3/+2) lies 0.10 eV above the valence-band top and 0.81 eV below the conduction-band bottom. (+2/+1) isn't settled: at a charge of +1, a further electron may well be held like the one before it, but this method can't show by how much. (+1/0) isn't settled: at a charge of +1, a further electron may well be held like the one before it, but this method can't show by how much. It isn't known whether the defect can turn negative.", "Counting from the valence-band top, the study from r²SCAN's energies, in the same gap, has (+3/+2) at 0.13 eV; (+2/+1) not settled; (+1/0) not settled. Not all of that study's levels are settled.", "At a charge of +3, its 6 nearest Sc (at first 2.29 Å away) move about 0.2 Å outwards. At a charge of +2, with one unpaired electron and 79% of the atoms' spin on six Sc, its 6 nearest Sc (at first 2.29 Å away) move about 0.15 Å outwards.", "That near the valence-band top, and at so high a charge, (+3/+2) may not lie in the gap at all, given the error of the correction for the cell's size.", "These further numbers aren't settled. By HSE06's own states, at +3, +2 and +1, (+2/+1) lies 0.07 eV inside the conduction band.", "The remaining notes are on the crystal's structure and ground state.", "In r²SCAN, a gap as narrow as this crystal's is often half the real one, or less."]}, "run_times": {"this_property": ["Our DFT code, r²SCAN single point (6 atoms, 144 k-points): 7 s on 4 vCPUs (Intel Xeon Platinum 8488C).", "Our DFT code, HSE06 single point with band energies (6 atoms, 243 k-points, bands at 1 k-point): 19 s on 16 vCPUs (AMD EPYC).", "Our DFT code, r²SCAN single point with band energies (6 atoms, 243 k-points, bands at 4 k-points): 4 s on 4 vCPUs (Intel Xeon 6975P-C).", "Our DFT code, r²SCAN DFPT Γ-point phonons, permittivity and Born charges with their ground state (6 atoms, 400 k-points, 1,176-point k-mesh for the density and further k-points of its own for the field's response): 26 s on 16 vCPUs (AMD EPYC).", "pydefect, finite-size charge corrections, 12 runs: 2 to 4 s each on 4 vCPUs, summing to 30 s.", "Our DFT code, HSE06 single point of the perfect supercell for the step to the valence-band top (54 atoms, 1 k-point): 28 s on 16 vCPUs (Intel Xeon).", "Our DFT code, HSE06 single point with band edges for the step to the valence-band top (6 atoms, 243 k-points): 17 s on 16 vCPUs (Intel Xeon).", "Its runs, timed or not, include those on the perfect crystal, and the semilocal search for the defect's structures."]}}